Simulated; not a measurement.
{"material": "amorphous SiO₂/largely crystalline HfO₂ with an oxide layer of 75% Tl and 25% Al", "family": "dipole layers between amorphous silica and largely crystalline hafnia", "design": {"dopant": "Al", "codopant": "Tl", "share": 75}, "added_cations_1e14_per_cm2": {"Al": 1.81, "Tl": 5.44}, "method": "Learned potentials made this structure. NEP89 quenched the two films, and PET-MAD relaxed them, and then, with every mass set to 25 u, melted the middle of the stack at 5000 K, held it at 3200 K for 4.5 ps, cooled it to 1400 K in 9 ps and then to 100 K, and relaxed it. r²SCAN at 500 eV (PAW, Γ point, dipole correction) then relaxed it for up to 12 steps, towards 0.12 eV/Å. Atoms tagged 0 stayed where the potentials put them, and those tagged 2 moved as one body. The undoped stacks' and crystalline oxides' values were calculated beforehand in the DFT code, with the same PAW files. A threshold shift is the vacuum step of a blank, which is the same stack with a layer of HfO₂, less this stack's.", "check_against_measurements": "This method missed its check: for six elements, differences between mean shifts were 0.32 V off, where 0.25 was allowed and predicting no change gives 0.44. That supports a large change's direction, and not its size. The other quantities are unchecked. Measured with Al alone, in other stacks: +40 mV for each 10¹⁴/cm² (Suarez-Segovia et al., IEEE Electron Device Letters), and +0.12 V for 0.56 nm of its oxide (Zheng et al., IEEE Transactions on Electron Devices, 2022). No measured shift was compared for Tl.", "limits": "There is no silicon channel, gate metal or fixed charge, and the layer was put at the interface by hand. The potentials have no explicit long-range electrostatics. PET-MAD's energies favour large dipoles more than r²SCAN's do, so it probably exaggerates differences between layers. The slab's free faces can set its gap. The melt's height is fixed by an assumed volume for each oxide, which the added thickness mostly repeats.", "note": "This is one small glass. Its step scatters from glass to glass by 0.6 to 1.2 V, depending on the layer, so only the mean of many is a prediction. A state's shares are as the DFT code divides it among the atoms, and another division would give other shares.", "zero_of_the_shifts": "The blank only adds HfO₂ to HfO₂, which should shift nothing, yet its vacuum step lies 0.26 ± 0.05 V from that of the stack with no layer, for an unknown cause. So the zero of these shifts is unsure by about that much, and those from the blank were mostly more negative than the measured ones.", "threshold_shift_of_all_cells_V": {"mean": -1.077, "standard_error": 0.091, "cells": 123, "mean_from_the_stack_with_no_layer": -0.815}, "r2SCAN": {"vacuum_step_hafnia_less_silica_eV": -1.065, "slab_gap_eV": 3.205, "highest_filled_state_shares": {"Si": 0.02, "O": 0.65, "Hf": 0.02, "Tl": 0.3, "Al": 0.0}, "lowest_empty_state_shares": {"Si": 0.01, "O": 0.29, "Hf": 0.02, "Tl": 0.67, "Al": 0.0}, "threshold_shift_V": -0.73, "largest_force_left_eV_per_angstrom": 0.313, "dopants": {"Al": {"effective_coordination_number": 3.97, "oxygen_bond_angstrom": 1.762, "share_of_its_oxygens_on_Si": 0.14, "share_of_its_oxygens_on_Hf": 0.71}, "Tl": {"effective_coordination_number": 2.95, "oxygen_bond_angstrom": 2.598, "share_of_its_oxygens_on_Si": 0.33, "share_of_its_oxygens_on_Hf": 0.6}}, "Si_O_Si_bridges": 46, "oxygens_on_one_Si": 4, "O_O_bonds": 0}, "structure_from_the_learned_potentials": {"cell_angstrom": [10.5, 10.5, 29.0], "elements": "Si O O Si O O Si O O O O O O O O O O O Si Si O Si O O O O Si Si O O Si O O Si Si O Si O Si Si O O O O Si Si O O O O O O O Si Si O O O Si Si Si O O Si O O O Si O O O Si O O O O Hf O O O O Hf O O O O Hf O O O O O O Hf O Hf O O Hf O O O O Hf Hf Hf Hf Hf O Hf Hf Hf Hf O Hf Hf Hf O Hf O O O O Hf O Hf O O O O O O O O O O Hf O O Hf O Hf O O Tl Tl O Al Tl O Tl Al Tl O O Tl O O", "tags": "00100110100011011001000010011011101100100111100001101101110010010111010111121121111211222212122221221222112121112122112211122111221212221122211211111111111111", "positions_angstrom": [[9.808, 4.388, 6.097], [6.827, 3.411, 7.89], [9.681, 6.324, 12.264], [0.954, 9.727, 6.544], [6.502, 7.398, 5.548], [4.988, 6.781, 9.966], [3.026, 4.508, 9.267], [2.878, 5.903, 8.453], [8.653, 7.382, 9.914], [0.759, 0.532, 5.558], [5.803, 4.938, 6.1], [9.678, 7.114, 7.552], [5.598, 5.489, 12.447], [4.258, 1.116, 11.661], [9.866, 4.404, 7.711], [3.034, 8.31, 9.369], [9.58, 1.317, 11.954], [4.779, 7.23, 7.385], [6.358, 0.833, 6.532], [8.574, 0.225, 11.236], [8.28, 4.0, 5.702], [10.03, 7.358, 5.989], [0.396, 3.266, 5.604], [7.738, 0.859, 7.431], [6.192, 4.554, 10.186], [0.888, 8.255, 5.863], [6.811, 3.658, 6.294], [10.014, 6.843, 10.734], [2.246, 9.926, 11.239], [4.859, 0.7, 7.248], [0.072, 4.163, 9.121], [3.037, 7.509, 12.01], [6.085, 2.846, 12.467], [3.263, 0.778, 7.682], [5.818, 3.406, 9.123], [3.545, 4.782, 10.808], [3.914, 7.117, 8.728], [10.159, 9.804, 7.566], [5.803, 1.635, 11.444], [6.037, 6.415, 6.743], [4.265, 3.652, 8.709], [0.035, 3.752, 12.301], [5.955, 1.997, 9.878], [1.642, 3.75, 9.059], [5.045, 5.456, 10.912], [0.844, 1.93, 6.409], [7.196, 6.24, 7.902], [6.655, 10.052, 5.551], [10.175, 5.834, 5.422], [1.634, 1.904, 11.291], [10.493, 5.533, 9.941], [2.39, 1.992, 6.972], [0.715, 7.918, 10.707], [2.837, 0.878, 10.857], [7.415, 8.677, 5.945], [8.902, 9.321, 11.915], [9.937, 2.942, 9.971], [3.161, 0.965, 9.28], [9.21, 0.554, 8.078], [8.287, 7.394, 8.32], [0.095, 2.452, 11.377], [6.299, 2.237, 5.687], [8.869, 8.301, 5.301], [2.315, 8.319, 10.871], [10.222, 1.77, 7.609], [8.057, 4.507, 13.136], [6.983, 0.51, 11.63], [6.438, 4.24, 13.29], [7.6, 8.695, 7.588], [8.906, 0.324, 9.648], [2.43, 9.941, 7.212], [9.653, 4.868, 13.095], [4.502, 3.246, 17.93], [7.844, 5.722, 18.047], [4.464, 5.754, 17.994], [6.161, 9.17, 23.688], [6.131, 4.415, 18.439], [2.667, 8.171, 19.717], [2.662, 9.173, 23.69], [9.727, 2.925, 19.624], [0.885, 8.485, 18.031], [9.564, 9.637, 18.182], [7.743, 3.222, 18.022], [4.407, 6.768, 21.685], [0.957, 1.854, 15.075], [6.154, 8.179, 19.876], [4.406, 2.77, 23.262], [9.659, 6.731, 23.646], [0.909, 9.492, 21.876], [2.659, 3.918, 23.699], [9.639, 8.153, 19.733], [6.157, 1.477, 23.632], [2.306, 4.167, 16.173], [2.66, 0.107, 22.156], [0.901, 1.522, 21.677], [6.161, 0.108, 22.16], [4.405, 1.517, 21.676], [0.859, 5.581, 18.106], [9.66, 0.112, 22.162], [9.661, 9.175, 23.694], [9.616, 5.657, 20.055], [4.41, 9.49, 21.87], [7.91, 1.521, 21.68], [4.411, 8.024, 23.266], [0.87, 1.708, 19.622], [7.867, 1.808, 19.546], [0.907, 2.77, 23.266], [2.792, 4.556, 18.063], [6.154, 3.918, 23.689], [0.905, 7.041, 19.561], [7.922, 7.082, 19.568], [9.475, 4.465, 18.302], [7.912, 8.024, 23.267], [7.84, 8.502, 17.98], [6.157, 5.358, 22.165], [2.658, 5.359, 22.172], [4.374, 7.074, 19.558], [0.933, 0.686, 17.939], [0.91, 8.026, 23.271], [9.657, 1.479, 23.637], [10.145, 3.422, 16.813], [2.647, 0.43, 19.972], [2.362, 9.895, 16.204], [9.659, 5.361, 22.173], [7.912, 6.77, 21.684], [2.759, 9.643, 18.156], [9.641, 0.375, 19.948], [6.172, 0.401, 20.044], [7.91, 4.244, 21.879], [7.913, 9.493, 21.874], [2.709, 5.647, 19.98], [2.66, 6.731, 23.643], [7.804, 0.497, 18.024], [2.655, 1.476, 23.627], [0.908, 4.245, 21.884], [6.162, 6.728, 23.637], [6.152, 9.632, 18.461], [4.494, 0.484, 18.058], [4.405, 4.241, 21.874], [7.907, 2.772, 23.266], [9.657, 3.921, 23.699], [4.338, 1.839, 19.495], [2.435, 2.949, 19.307], [0.905, 6.772, 21.689], [6.9, 8.183, 12.406], [4.21, 2.39, 15.345], [5.908, 4.201, 14.765], [0.954, 0.462, 16.121], [3.847, 6.86, 14.142], [9.932, 10.025, 16.197], [0.371, 9.686, 13.313], [0.775, 3.565, 15.496], [8.315, 1.888, 15.717], [10.406, 4.844, 14.513], [6.095, 2.924, 19.867], [0.83, 7.458, 15.769], [4.483, 8.492, 17.968], [6.138, 5.634, 20.042]]}, "structure_after_r2SCAN": {"cell_angstrom": [10.5, 10.5, 29.0], "elements": "Si O O Si O O Si O O O O O O O O O O O Si Si O Si O O O O Si Si O O Si O O Si Si O Si O Si Si O O O O Si Si O O O O O O O Si Si O O O Si Si Si O O Si O O O Si O O O Si O O O O Hf O O O O Hf O O O O Hf O O O O O O Hf O Hf O O Hf O O O O Hf Hf Hf Hf Hf O Hf Hf Hf Hf O Hf Hf Hf O Hf O O O O Hf O Hf O O O O O O O O O O Hf O O Hf O Hf O O Tl Tl O Al Tl O Tl Al Tl O O Tl O O", "tags": "00100110100011011001000010011011101100100111100001101101110010010111010111121121111211222212122221221222112121112122112211122111221212221122211211111111111111", "positions_angstrom": [[9.808, 4.388, 6.097], [6.827, 3.411, 7.89], [9.596, 6.395, 12.162], [0.954, 9.727, 6.544], [6.502, 7.398, 5.548], [4.98, 6.823, 9.954], [3.032, 4.513, 9.27], [2.878, 5.903, 8.453], [8.618, 7.423, 9.893], [0.759, 0.532, 5.558], [5.803, 4.938, 6.1], [9.678, 7.114, 7.552], [5.583, 5.593, 12.42], [4.226, 1.152, 11.65], [9.866, 4.404, 7.711], [3.017, 8.32, 9.339], [9.564, 1.374, 11.957], [4.779, 7.23, 7.385], [6.358, 0.833, 6.532], [8.551, 0.247, 11.265], [8.28, 4.0, 5.702], [10.03, 7.358, 5.989], [0.396, 3.266, 5.604], [7.738, 0.859, 7.431], [6.201, 4.594, 10.159], [0.888, 8.255, 5.863], [6.811, 3.658, 6.294], [9.982, 6.913, 10.66], [2.219, 9.96, 11.223], [4.859, 0.7, 7.248], [0.081, 4.211, 9.123], [2.854, 7.48, 11.952], [5.987, 2.927, 12.434], [3.263, 0.778, 7.682], [5.821, 3.42, 9.126], [3.568, 4.807, 10.806], [3.914, 7.117, 8.728], [10.159, 9.804, 7.566], [5.78, 1.666, 11.455], [6.037, 6.415, 6.743], [4.265, 3.652, 8.709], [-0.002, 3.825, 12.374], [5.945, 2.022, 9.889], [1.643, 3.762, 9.072], [5.071, 5.508, 10.887], [0.844, 1.93, 6.409], [7.196, 6.24, 7.902], [6.655, 10.052, 5.551], [10.175, 5.834, 5.422], [1.607, 1.95, 11.323], [10.53, 5.604, 9.904], [2.39, 1.992, 6.972], [0.635, 8.031, 10.592], [2.81, 0.918, 10.853], [7.415, 8.677, 5.945], [8.924, 9.382, 11.999], [9.926, 3.026, 10.007], [3.128, 0.986, 9.276], [9.21, 0.554, 8.078], [8.287, 7.394, 8.32], [0.066, 2.533, 11.416], [6.299, 2.237, 5.687], [8.869, 8.301, 5.301], [2.238, 8.357, 10.804], [10.222, 1.77, 7.609], [7.967, 4.55, 13.065], [6.98, 0.583, 11.666], [6.341, 4.316, 13.25], [7.6, 8.695, 7.588], [8.904, 0.333, 9.663], [2.43, 9.941, 7.212], [9.541, 4.98, 13.036], [3.651, 3.99, 18.35], [6.933, 6.488, 18.431], [3.578, 6.505, 18.415], [5.253, 9.982, 24.086], [5.25, 5.177, 18.884], [1.774, 8.937, 20.141], [1.755, 9.985, 24.088], [8.895, 3.697, 19.868], [0.015, 9.201, 18.449], [8.657, 10.385, 18.596], [6.844, 3.976, 18.402], [3.5, 7.579, 22.083], [0.159, 2.495, 15.534], [5.258, 8.975, 20.291], [3.498, 3.581, 23.66], [8.751, 7.543, 24.044], [0.002, 10.304, 22.274], [1.751, 4.73, 24.097], [8.74, 8.942, 20.123], [5.249, 2.288, 24.03], [1.488, 4.736, 16.669], [1.752, 0.919, 22.554], [-0.006, 2.333, 22.075], [5.254, 0.92, 22.558], [3.497, 2.329, 22.074], [-0.005, 6.292, 18.524], [8.753, 0.923, 22.56], [8.753, 9.987, 24.092], [8.703, 6.442, 20.414], [3.502, 10.302, 22.268], [7.002, 2.332, 22.078], [3.503, 8.835, 23.664], [-0.014, 2.451, 20.019], [6.999, 2.586, 19.929], [-0.001, 3.581, 23.664], [1.92, 5.296, 18.506], [5.246, 4.73, 24.087], [0.006, 7.778, 19.962], [7.021, 7.85, 19.961], [8.578, 5.254, 18.591], [7.004, 8.836, 23.665], [6.928, 9.246, 18.375], [5.25, 6.17, 22.563], [1.75, 6.171, 22.57], [3.487, 7.844, 19.966], [-0.031, 1.422, 18.323], [0.002, 8.837, 23.669], [8.75, 2.291, 24.035], [9.13, 4.428, 16.91], [1.749, 1.185, 20.357], [1.458, 10.57, 16.623], [8.752, 6.173, 22.571], [7.005, 7.581, 22.082], [1.869, 10.375, 18.594], [8.751, 1.165, 20.37], [5.245, 1.203, 20.426], [7.002, 5.055, 22.277], [7.006, 10.304, 22.272], [1.812, 6.428, 20.394], [1.752, 7.542, 24.041], [6.929, 1.236, 18.465], [1.748, 2.288, 24.025], [0.001, 5.057, 22.282], [5.255, 7.54, 24.035], [5.259, 10.393, 18.868], [3.587, 1.251, 18.433], [3.497, 5.052, 22.272], [7.0, 3.584, 23.664], [8.749, 4.732, 24.097], [3.477, 2.595, 19.9], [1.557, 3.691, 19.723], [-0.002, 7.584, 22.087], [7.529, 8.093, 13.309], [3.228, 2.848, 15.923], [5.806, 4.288, 14.725], [0.03, 1.107, 16.53], [2.936, 5.963, 13.746], [9.083, 10.584, 16.592], [0.526, 10.01, 13.322], [0.006, 4.21, 15.853], [7.386, 2.708, 15.997], [10.167, 5.257, 14.469], [5.227, 3.711, 20.298], [-0.058, 8.374, 16.158], [3.586, 9.247, 18.386], [5.248, 6.439, 20.448]]}, "run_times": ["melt and quench of 2 cells with the learned potential PET-MAD, 64 runs (158 atoms): 2,006 to 5,754 s each on 4 vCPUs (AMD EPYC, Intel Xeon).", "r²SCAN relaxation, 123 runs (158 atoms): 98 to 1,261 s each on 16 vCPUs (AMD EPYC, Intel Xeon).", "HSE06 single point, 4 runs (158 atoms): 378 to 661 s each on 16 vCPUs (AMD EPYC, Intel Xeon)."]}